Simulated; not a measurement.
{"formula": "Ba2YTaO6", "space_group": "I4/m", "property": "electronic permittivity and Born charges", "method": {"name": "HSE06 perturbation theory, with the ions held, on the structure from r²SCAN", "program": "dft", "known_error": "In our tests of HSE06 on 19 crystals without moments, the electronic permittivity was typically 2% from the measured one, and at worst 35% too low."}, "notes": ["The indices and the reflectance, at normal incidence, hold well below the gap and above the vibrations, and the polarisability is by Clausius and Mossotti's relation. A single permittivity is a mean over directions, and the single index and the reflectance follow from the mean electronic permittivity. The principal indices are listed lowest first, and the birefringence is their spread.", "Tensors have x along a and y in the plane of a and b, and a Born tensor is that of the atom at its site's listed position, with a row for each direction of the field. An element's sites are numbered in the structure's order.", "The structure's stability wasn't tested in HSE06.", "The values leave out spin–orbit coupling.", "The remaining notes are on the crystal's structure and ground state.", "In a wide-gap oxide of Ti, V, Nb, Ta, Mo or W, the gap in r²SCAN is typically 0 to 15% below the measured edge of absorption, by our tests."], "structure": {"cell": {"a": 5.965, "c": 8.48}, "sites": [["Ba", "4d", 0, 0.5, 0.25], ["Y", "2a", 0, 0, 0], ["Ta", "2b", 0, 0, 0.5], ["O", "4e", 0, 0, 0.2645], ["O", "8h", 0.2394, 0.29, 0]], "relaxed_in": "r²SCAN", "starting_structure": "a calculated one from the Materials Project"}, "values": {"electronic_permittivity": 4.05, "refractive_index": 2.01, "principal_refractive_indices": [2.01, 2.01, 2.019], "birefringence": 0.009, "reflectance_below_the_gap": 0.113, "electronic_polarisability_Å3_per_formula_unit": 18.2, "electronic_permittivity_tensor": [[4.04, 0, 0], [0, 4.04, 0], [0, 0, 4.08]], "born_charges_e": [{"site": "Ba", "mean": 2.72, "tensor": [[2.69, -0.02, 0], [0.02, 2.69, 0], [0, 0, 2.78]]}, {"site": "Y", "mean": 4.52, "tensor": [[4.51, 0.14, 0], [-0.14, 4.51, 0], [0, 0, 4.54]]}, {"site": "Ta", "mean": 6.55, "tensor": [[6.55, -0.02, 0], [0.02, 6.55, 0], [0, 0, 6.54]]}, {"site": "O1", "mean": -2.75, "tensor": [[-1.92, -0.01, 0], [0.01, -1.92, 0], [0, 0, -4.4]]}, {"site": "O2", "mean": -2.75, "tensor": [[-3.3, -1.23, 0], [-1.2, -3.0, 0], [0, 0, -1.96]]}]}, "ground_state": {"method": "r²SCAN", "program": "dft", "energy_above_hull_meV_per_atom": 0, "magnetic_order": "none"}, "run_times": {"this_property": ["HSE06 single point (10 atoms, 16 k-points): 8 s on 16 vCPUs (AMD EPYC).", "HSE06 DFPT permittivity and Born charges with their ground state, 2 runs (10 atoms): 2.8 min (16 k-points) and 8.8 min (4×4×4 k-mesh, 4×4×4 k-mesh for the field's response in a reduced basis, 288-point k-mesh for the sum of the electric susceptibility, 2×2×2 k-mesh for the exact exchange in that response) on 16 vCPUs (AMD EPYC).", "Together these used 3.1 vCPU-hours."]}}